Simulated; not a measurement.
{"formula": "BaPd6Sb4", "space_group": "P-6m2", "property": "Bader charges", "method": {"name": "r²SCAN, with Bader's analysis of the density", "program": "our DFT code", "known_error": "In our tests on over 100 crystals, our DFT code's and VASP's mean charges of an element differed by 0.01 e in the median, and by about 0.3 e at most, in perchlorates, where our DFT code's match a calculation with all the electrons."}, "notes": ["Sites are numbered by element in the order of the structure's list, and are given only where an element's atoms differ by 0.05 e or more.", "A Bader charge is not an oxidation state: in a salt it's usually smaller, and in an alloy it also counts how the atoms share the space.", "Our own script averages the atoms' charges, and gives any maximum of the density on a bond between two like atoms of a non-metal or metalloid to those atoms.", "Electrons between the atoms, as in an electride, count as an atom's unless the density has a maximum there.", "The values leave out spin–orbit coupling."], "structure": {"cell": {"a": 7.707, "c": 4.35}, "sites": [["Ba", "1a", 0, 0, 0], ["Pd", "3j", 0.5403, 0.4597, 0], ["Pd", "3k", 0.2072, 0.7928, 0.5], ["Sb", "1c", "1/3", "2/3", 0], ["Sb", "3k", 0.8067, 0.1933, 0.5]], "relaxed_in": "r²SCAN", "starting_structure": "a calculated one from the Alexandria database"}, "values": {"mean_charges_e": {"Ba": 1.22, "Pd": -0.34, "Sb": 0.2}, "charges_of_unlike_sites_e": {"Pd1": -0.28, "Pd2": -0.39, "Sb1": 0.39, "Sb2": 0.14}, "mean_basin_volumes_Å3": {"Ba": 24.5, "Pd": 18.9, "Sb": 21.4}}, "ground_state": {"method": "r²SCAN", "program": "our DFT code", "energy_above_hull_meV_per_atom": 73, "magnetic_order": "none"}, "run_times": {"this_property": ["Our DFT code, r²SCAN single point with Bader charges (11 atoms, 588 k-points): 74 s on 4 vCPUs (Intel Xeon)."]}}